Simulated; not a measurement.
{"formula": "CrP4", "space_group": "C2/c", "property": "relaxed structure and ground state", "method": {"name": "r²SCAN", "program": "dft", "in_general": "The crystal is relaxed with density functional theory in a plane-wave PAW code, using r²SCAN, a meta-GGA functional, with spin. DFT starts from a learned potential's guess (PET-MAD or PET-OMat) where that lies near the starting structure, and from the starting structure too where the guess goes far. A few collinear magnetic orders are tried wherever a moment survives, and the relaxation keeps the starting symmetry unless such an order lowers it. All this is at 0 K, for perfectly ordered crystals, without zero-point energy, spin–orbit coupling, a Hubbard U or long-range dispersion forces.", "caveats": ["r²SCAN puts the magnetic metals Cr, Fe and Co too low in energy beside many of their compounds, so one that has been made can seem unstable, most of all where that element is among its competing phases. In our tests, the formation energies of CoSb, Co₂P, Zr₂Co, HfCo₂, FeGe, FeSi and Cr₃Si lay about 0.1 to 0.2 eV per atom above measured ones, but those of Pt's alloys with Cr or Fe (CrPt₃, FePt, FePt₃ and Fe₃Pt) lay about as far below."]}, "notes": ["r²SCAN puts the magnetic metals Cr, Fe and Co too low in energy beside many of their compounds, so one that has been made can seem unstable, most of all where that element is among its competing phases. In our tests, the formation energies of CoSb, Co₂P, Zr₂Co, HfCo₂, FeGe, FeSi and Cr₃Si lay about 0.1 to 0.2 eV per atom above measured ones, but those of Pt's alloys with Cr or Fe (CrPt₃, FePt, FePt₃ and Fe₃Pt) lay about as far below."], "values": {"volume_Å3_per_atom": 15.54, "density_g_per_cm3": 3.76, "formation_energy_eV_per_atom": -0.315, "cohesive_energy_eV_per_atom": 3.72, "band_gap_eV": 0.15, "least_direct_gap_eV": 0.38, "magnetic_order": "antiferromagnetic", "net_spin_moment_μB_per_formula_unit": 0.0, "largest_atomic_spin_moment_μB": 1.49}, "structure": {"cell": {"a": 5.188, "b": 10.848, "c": 5.924, "beta": 111.21}, "sites": [["Cr", "4e", 0, 0.0699, 0.25], ["P", "8f", 0.2269, 0.2729, 0.8115], ["P", "8f", 0.2273, 0.4163, 0.319]], "relaxed_in": "r²SCAN", "starting_structure": "a calculated one from the Materials Project", "before_relaxation": {"space_group": "C2/c", "cell": {"a": 5.174, "b": 10.696, "c": 5.725, "beta": 110.62}, "sites": [["Cr", "4e", 0, 0.061, 0.25], ["P", "8f", 0.2263, 0.2801, 0.8097], ["P", "8f", 0.2274, 0.4114, 0.3226]]}}, "notes_on_the_results": {"notes": ["Relaxed CrP₄: space group C2/c, 10 atoms in the primitive cell, 15.54 Å³ per atom, 3.76 g/cm³", "Neighbours: Cr has 6 P (2 at 2.32, 2 at 2.33 and 2 at 2.44 Å) [CrP₆ octahedron, angles 86 to 94°]. P1 has 3 P (1 at 2.20, 1 at 2.21 and 1 at 2.24 Å) and 1 Cr at 2.33 Å. P2 has 2 P at 2.20 and 2.24 Å and 2 Cr at 2.32 and 2.44 Å. The shortest Cr–Cr distance is 3.33 Å.", "Formation energy: −0.315 eV per atom, from antiferromagnetic bcc Cr (space group Im-3m) and black P (space group Cmce; measured enthalpies usually start from red P or else from white P, which lies higher).", "Magnetism: antiferromagnetic, with no net moment. Spins are opposed in all of the Cr–Cr pairs at 3.33 Å. The spins form alternating (1 0 −1) layers, 2.3 Å apart. The moments within atomic spheres, whose radii are about 0.4 of each atom's shortest bond and so grow with it, are Cr ±1.49 μB.", "This is the lowest state found from 22 collinear starts. On one structure close to the final one, rougher runs with fewer k-points give the states these energies in meV per Cr, by the share of Cr–Cr pairs that are opposed: this order (all at 3.33 Å and none at 5.02 Å), −109; all at 3.33 Å and all at 5.02 Å, −107; all at 3.33 Å and half at 5.02 Å, −103; parallel (1.9 μB on Cr), 0. With each relaxed and with the full k-points, this state lies 5.2 meV per Cr below parallel spins. The list leaves out further states, from +42 up.", "Band gap (r²SCAN): 0.15 eV, indirect. The least direct gap is 0.38 eV. That is in the zone of the magnetic cell, which is twice as large as the crystal's primitive cell and folds its bands."]}, "run_times": {"this_calculation": ["r²SCAN single point, 6 runs (10 atoms): from 11 s (240 k-points, light settings) to 17 s (288 k-points) on 4 vCPUs, summing to 76 s.", "r²SCAN single point, 29 runs: from 5 s (10 atoms, 240 k-points, spin-polarised, light settings) to 40 s (20 atoms, 360 k-points, spin-polarised) on 16 vCPUs, summing to 6.7 min.", "r²SCAN relaxation, 7 runs: from 7 s (10 atoms, 120 k-points, 6 steps) to 41 s (20 atoms, 60 k-points, spin-polarised, 7 steps) on 16 vCPUs, summing to 2.5 min.", "r²SCAN single point with band energies, 3 runs (20 atoms, 126 k-points, spin-polarised): from 13 s (bands at 29 k-points) to 28 s (bands at 127 k-points) on 16 vCPUs (AMD EPYC), summing to 55 s.", "Together these used 2.8 vCPU-hours."]}}